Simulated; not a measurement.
{"material": "ZrO2 with Al on 6.25% of the cation sites and compensating vacancies on 1.56% of the O sites, as a (001) film at +2% biaxial strain", "wanted": "its permittivity, stiffness and piezoelectric constants", "series": ["Fluorite oxides with 2 Al on cation sites and 1 anion vacancy, in a cell of 32 formula units, as a (001) film at +2% strain: the host changes", "ZrO2 with 2 Al on cation sites and 1 anion vacancy, in a cell of 32 formula units, as a (001) film: the strain changes", "ZrO2 with 2 X on cation sites and 1 anion vacancy, in a cell of 32 formula units, as a (001) film at +2% strain: the element X changes", "ZrO2 with 2n Al on cation sites and n anion vacancies, in a cell of 32 formula units, as a (001) film at +2% strain: the number n changes"], "method": "Plane-wave PAW DFT in our DFT code, at 0 K, in a neutral periodic cell of 32 formula units, Zr30Al2O63, with a smooth cutoff centred at 570 eV (510 in HSE06). Structures were searched with the learned potential PET-MAD, and relaxed on the forces of r²SCAN+rVV10. The cations are in one fixed quasi-random arrangement. Vacancies and guest anions are on the lowest sites that a search of each stress-free phase found. The search for the tetragonal phase leans against forms in which Hf and Zr lose their eighth bond, so such a form can lie lower. The film is a bulk cell with no surfaces, whose plane is held at this strain from the same composition's stress-free polar phase (positive is tensile). It can stretch and shear out of that plane. The other phases are clamped to that plane, each in the lowest of the orientations that fit it best. One that wasn't found may last in an orientation that fits less well. Values in r²SCAN, PBEsol and LDA are each relaxed again in that functional, on its own lattice. Gaps are between the last filled and the first empty level on four k-points that include Γ, after a search for lower electronic states, and HSE06's are on the r²SCAN+rVV10 structures. Optical permittivities and Born charges are by perturbation theory, on k-points that our DFT code refines. The ions' harmonic response, the stiffness and the Berry phases are by finite differences on the k-point (¼, ¼, ¼).", "definitions": "Permittivities are relative and at fixed strain, stiffnesses are at fixed field, and piezoelectric constants are the proper ones. All are those of one domain, with no part from moving walls, hopping defects or a change of phase. Axes 1, 2 and 3 are x, y and z, which lie along or near each cell's a, b and c. In the polar phase a is the long axis, and c points along the polarisation as counted from the fluorite structure. The tetragonal phase has a cell like the fluorite's, and its fourfold axis is that of its largest shift, which is usually a. d33f is along the normal of the film, with the plane across it clamped. A mean is a third of the trace. Stiffnesses are the slopes of the stress in the strained state, and C13 is that of σ3. The effective polar frequency is that at which one vibration with all the Born charges' strength would give the ions' part of the permittivity. The shifts are means along axis 3, for a field or a strain along it, and linearity is tested only there. Coordinations are Hoppe's effective ones.", "known_errors": ["Mean errors of r²SCAN+rVV10 against measurements at room temperature, with marks that were set beforehand: monoclinic and polar fluorites' static permittivity, 17% on 4 values (mark 25%); bulk yttria-stabilised zirconia's static permittivity, 21% on 4 values (mark 20%) and 44% on 1 change with doping, which misses; doped tetragonal and cubic films' static permittivity, 41% on 6 values (mark 25%), which misses; yttria-stabilised zirconia's optical permittivity, 9% on 1 value (mark 10%).", "For HfO2 and its alloys alone, the sizes were off by these amounts: static permittivity −31 to +145% (8 values).", "For ZrO2 and its alloys alone, the sizes were off by these amounts: static permittivity −11 to +27% (6 values); optical permittivity +9% (1 value).", "Laboratories differ by up to about half on these permittivities. Stiffnesses, piezoelectric constants, strained films and uncompensated vacancies weren't checked against measurements.", "Against denser k-meshes, in one or two doped cells, the semilocal permittivities, stiffnesses and e33 moved by 0.2% at most, and the shears' e by under 2%, but the one k-point splits tetragonal HfO2's two equal principal values by up to 6%.", "In 16 polar cells VASP, along our DFT code's patterns of shifts, differed on average by 2.9% in the ions' part of ε33, 3.7% in e33 and 0.6% in C33.", "In 3 doped hafnias, the standard deviation between two or three quasi-random arrangements was 0 to 2% in the monoclinic phase's mean static permittivity, 1 to 5% in the polar one's, 18 to 39% in the tetragonal one's and 7 to 43% in e33.", "In 5 doped zirconias, the standard deviation between two or three quasi-random arrangements was 0 to 1% in the monoclinic phase's mean static permittivity, 1 to 10% in the polar one's, 2 to 7% in the tetragonal one's and 3 to 32% in e33."], "doubts": ["Some of these results are doubtful; see the notes after them."], "phases": {"polar orthorhombic (Pca2₁)": {"mean_static_permittivity": {"r²SCAN+rVV10": 29.9, "PBEsol": 31.2, "LDA": 29.8}, "static_permittivity_normal_to_the_film": {"r²SCAN+rVV10": 35.0, "PBEsol": 35.6, "LDA": 35.8}, "static_permittivity_11_22_33": {"r²SCAN+rVV10": [21.6, 33.1, 35.0], "PBEsol": [23.1, 34.8, 35.6], "LDA": [22.0, 31.5, 35.8]}, "mean_optical_permittivity": {"r²SCAN+rVV10": 4.92, "PBEsol": 5.37, "LDA": 5.36}, "e33_C_per_m2": {"r²SCAN+rVV10": -1.63, "PBEsol": -1.65, "LDA": -1.8}, "e31_C_per_m2": {"r²SCAN+rVV10": -1.99, "PBEsol": -2.08, "LDA": -1.27}, "e32_C_per_m2": {"r²SCAN+rVV10": -1.74, "PBEsol": -1.82, "LDA": -1.73}, "e15_C_per_m2": {"r²SCAN+rVV10": -0.36, "PBEsol": -0.4, "LDA": -0.23}, "e24_C_per_m2": {"r²SCAN+rVV10": 0.92, "PBEsol": 0.96, "LDA": 1.04}, "d33f_pm_per_V": {"r²SCAN+rVV10": -4.58, "PBEsol": -4.85, "LDA": -5.16}, "C11_C22_C33_GPa": {"r²SCAN+rVV10": [224, 350, 357], "PBEsol": [223, 334, 342], "LDA": [268, 358, 358]}, "C23_C13_C12_GPa": {"r²SCAN+rVV10": [120, 77, 69], "PBEsol": [115, 78, 68], "LDA": [124, 98, 91]}, "C44_C55_C66_GPa": {"r²SCAN+rVV10": [68, 33, 70], "PBEsol": [63, 31, 68], "LDA": [65, 43, 79]}, "gap_eV": {"r²SCAN+rVV10": 3.93, "PBEsol": 3.51, "LDA": 3.5, "HSE06": 5.05}, "lattice_constants_A": {"r²SCAN+rVV10": [5.362, 5.145, 5.012], "PBEsol": [5.345, 5.134, 5.0], "LDA": [5.293, 5.1, 4.957]}, "no_value": {"r²SCAN": "It distorted past our own limits for counting it as that phase, or changed its variant. It ended 0.28 Å rms from the pure polar phase, with 4 atoms over 0.7 Å from its sites, and 34% of the way to the monoclinic phase."}, "what_explains_them_in_r²SCAN+rVV10": {"angles_deg": [90.4, 90.1, 90.0], "volume_per_cation_site_A3": 34.56, "density_g_per_cm3": 5.703, "by_element": {"Al": {"coordination": 4.8, "bond_A": 1.891, "bader_charge_e": 2.59, "mean_born_charge_e": 3.35, "shift_against_O_pm_per_MV_per_cm": 0.94, "shift_against_O_pm_per_percent_of_strain": -0.92}, "Zr": {"coordination": 6.3, "bond_A": 2.143, "bader_charge_e": 2.69, "mean_born_charge_e": 5.32, "shift_against_O_pm_per_MV_per_cm": 1.38, "shift_against_O_pm_per_percent_of_strain": -1.16}, "O": {"coordination": 3.1, "bond_A": 2.123, "bader_charge_e": -1.36, "mean_born_charge_e": -2.64}}, "mean_stress_in_the_plane_GPa": 7.2, "anions'_mean_polar_shift_A": 0.203, "vacancies'_and_guest_anions'_sites": [{"what": "anion vacancy", "bonded_sites": ["Al", "Zr", "Zr"], "nearest_dopant_A": 2.2}], "effective_polar_frequency_per_cm": 268, "ions'_part_of_the_permittivity_33": {"linear": 30.1, "between fields of ±1 MV/cm": 30.3}, "with_the_ions_clamped": {"e33_C_per_m2": 0.5, "C33_GPa": 410}, "ions'_part_of_e33_C_per_m2": {"linear": -2.13, "between strains of ±0.5%": -2.13}}}, "tetragonal (P4₂/nmc)": {"not_found": "It distorted past our own limits for counting it as that phase. It ended 0.50 Å rms from the pure tetragonal phase, with 4 atoms over 0.7 Å from its sites, and 18% of the way to the antipolar phase."}, "monoclinic (P2₁/c)": {"orientation": "It has its long axis (when stress-free) in the film's plane and its twofold axis in the film's plane.", "mean_static_permittivity": {"r²SCAN+rVV10": 19.1, "r²SCAN": 19.4, "PBEsol": 19.8, "LDA": 18.8}, "static_permittivity_normal_to_the_film": {"r²SCAN+rVV10": 21.5, "r²SCAN": 21.8, "PBEsol": 22.4, "LDA": 21.2}, "static_permittivity's_principal_values": {"r²SCAN+rVV10": [16.2, 19.3, 21.7], "r²SCAN": [16.6, 19.7, 22.1], "PBEsol": [16.9, 20.1, 22.5], "LDA": [16.1, 19.1, 21.3]}, "mean_optical_permittivity": {"r²SCAN+rVV10": 4.74, "r²SCAN": 4.71, "PBEsol": 5.15, "LDA": 5.14}, "gap_eV": {"r²SCAN+rVV10": 4.19, "r²SCAN": 4.22, "PBEsol": 3.64, "LDA": 3.6, "HSE06": 5.27}, "lattice_constants_A": {"r²SCAN+rVV10": [5.362, 5.145, 5.138], "r²SCAN": [5.382, 5.155, 5.151], "PBEsol": [5.345, 5.134, 5.132], "LDA": [5.293, 5.1, 5.093]}, "what_explains_them_in_r²SCAN+rVV10": {"angles_deg": [90.2, 99.4, 90.0], "volume_per_cation_site_A3": 34.95, "density_g_per_cm3": 5.639, "by_element": {"Al": {"coordination": 5.1, "bond_A": 1.917, "bader_charge_e": 2.59, "mean_born_charge_e": 3.33, "shift_against_O_pm_per_MV_per_cm": 0.51}, "Zr": {"coordination": 6.5, "bond_A": 2.132, "bader_charge_e": 2.68, "mean_born_charge_e": 5.23, "shift_against_O_pm_per_MV_per_cm": 0.66}, "O": {"coordination": 3.3, "bond_A": 2.118, "bader_charge_e": -1.36, "mean_born_charge_e": -2.6}}, "mean_stress_in_the_plane_GPa": 0.6, "vacancies'_and_guest_anions'_sites": [{"what": "anion vacancy", "bonded_sites": ["Al", "Zr", "Zr"], "nearest_dopant_A": 2.1}], "effective_polar_frequency_per_cm": 349, "ions'_part_of_the_permittivity_33": {"linear": 16.6, "between fields of ±1 MV/cm": 16.6}}}}, "changes": {"from": "ZrO2 with Al on 6.25% of the cation sites and compensating vacancies on 1.56% of the O sites, as a (001) film at 0% biaxial strain", "the polar phase's static permittivity normal to the film": {"r²SCAN+rVV10": -3.1, "PBEsol": -5.0, "LDA": -0.1, "methods_agree_on_the_sign": "too close to tell"}, "the polar phase's e33, in C/m²": {"r²SCAN+rVV10": -0.29, "PBEsol": -0.25, "LDA": -0.3, "methods_agree_on_the_sign": "yes"}, "the polar phase's d33 with its plane clamped, in pm/V": {"r²SCAN+rVV10": -0.79, "PBEsol": -0.29, "LDA": -1.01, "methods_agree_on_the_sign": "yes"}}, "r²SCAN+rVV10_structure_of_the_polar_phase": {"cell_A": [[10.723, 0.0, 0.0], [0.0, 10.289, 0.0], [-0.017, -0.072, 10.024]], "fractional_positions": {"Al": "0.0009 0.0037 0.9946; 0.7800 0.5050 0.7310", "Zr": "0.9877 0.9952 0.4997; 0.0102 0.7633 0.7586; 0.0150 0.7669 0.2407; 0.9749 0.4934 0.9934; 0.9900 0.4992 0.4981; 0.0016 0.2482 0.7490; 0.0169 0.2543 0.2506; 0.7647 0.9906 0.7574; 0.7605 0.9871 0.2553; 0.7307 0.7368 0.9786; 0.7370 0.7563 0.5024; 0.7670 0.4927 0.2553; 0.7257 0.2744 0.9849; 0.7420 0.2666 0.5131; 0.4943 0.9918 0.0017; 0.4880 0.9920 0.5038; 0.5089 0.7483 0.7471; 0.5189 0.7522 0.2488; 0.4746 0.4883 0.0053; 0.4878 0.4938 0.5040; 0.5071 0.2513 0.7463; 0.5236 0.2553 0.2569; 0.2629 0.9928 0.7570; 0.2710 0.9943 0.2508; 0.2375 0.7533 0.0011; 0.2333 0.7588 0.5017; 0.2567 0.4954 0.7498; 0.2629 0.4893 0.2563; 0.2293 0.2515 0.0026; 0.2384 0.2578 0.5044", "O": "0.8543 0.8525 0.8717; 0.8900 0.8662 0.6231; 0.8594 0.8571 0.3699; 0.9123 0.9187 0.1232; 0.9216 0.6000 0.8237; 0.8186 0.5965 0.5761; 0.9329 0.5979 0.3231; 0.8178 0.5953 0.0826; 0.8314 0.3845 0.8640; 0.8950 0.3707 0.6261; 0.8648 0.3618 0.3752; 0.8839 0.3438 0.1154; 0.9145 0.1063 0.8746; 0.8349 0.1130 0.6074; 0.9256 0.0996 0.3336; 0.6049 0.8775 0.8722; 0.6417 0.8954 0.6237; 0.6134 0.8922 0.3716; 0.6575 0.8774 0.1200; 0.6763 0.6343 0.8126; 0.5657 0.6639 0.5672; 0.6814 0.6534 0.3276; 0.5651 0.6513 0.0716; 0.5815 0.3655 0.8913; 0.6498 0.3995 0.6420; 0.6154 0.3892 0.3842; 0.6364 0.3929 0.1303; 0.6701 0.1440 0.8354; 0.5764 0.1588 0.5774; 0.6879 0.1545 0.3380; 0.6018 0.1370 0.0953; 0.3565 0.8592 0.8778; 0.3889 0.8620 0.6278; 0.3625 0.8600 0.3775; 0.4054 0.8637 0.1266; 0.4227 0.5942 0.8302; 0.3203 0.5976 0.5782; 0.4323 0.5908 0.3249; 0.3131 0.5908 0.0817; 0.3394 0.3647 0.8787; 0.3903 0.3645 0.6293; 0.3645 0.3594 0.3809; 0.3891 0.3515 0.1301; 0.4271 0.0953 0.8351; 0.3273 0.1001 0.5860; 0.4352 0.0959 0.3316; 0.3284 0.0951 0.0786; 0.1019 0.9005 0.8905; 0.1394 0.8921 0.6322; 0.1094 0.8916 0.3796; 0.1616 0.8718 0.1394; 0.1733 0.6583 0.8275; 0.0691 0.6591 0.5812; 0.1778 0.6539 0.3293; 0.0601 0.6587 0.0694; 0.0893 0.3822 0.8740; 0.1402 0.3895 0.6253; 0.1141 0.3891 0.3760; 0.1364 0.3866 0.1255; 0.1721 0.1535 0.8277; 0.0739 0.1530 0.5814; 0.1821 0.1541 0.3317; 0.0718 0.1388 0.0847"}}, "notes_on_the_results": {"doubts": ["In r²SCAN+rVV10 the polar cell lies 26% of the way from the pure phase to the tetragonal phase, so its piezoelectric constants can be far from an undistorted one's."]}, "run_times": ["one phase's search with PET-MAD, and its r²SCAN+rVV10 relaxations in our DFT code, 6 runs (95 atoms): 612 to 2,609 s each on 4 vCPUs (AMD EPYC).", "one phase's r²SCAN+rVV10 relaxations in our DFT code as a clamped film, with starts and steps from PET-MAD, 3 runs (95 atoms): 157 to 223 s each on 8 vCPUs (AMD EPYC, Intel Xeon).", "r²SCAN+rVV10 relaxations and responses to fields and strains, for 2 phases, in our DFT code (95 atoms): 2,236 s on 16 vCPUs (Intel Xeon).", "the phases relaxed again in r²SCAN, in our DFT code, with steps from PET-MAD (95 atoms): 877 s on 8 vCPUs (Intel Xeon).", "r²SCAN relaxations and responses to fields and strains, for 1 phase, in our DFT code (95 atoms): 548 s on 16 vCPUs (AMD EPYC).", "the phases relaxed again in PBEsol, in our DFT code, with steps from PET-MAD (95 atoms): 171 s on 8 vCPUs (AMD EPYC 9755).", "PBEsol relaxations and responses to fields and strains, for 2 phases, in our DFT code (95 atoms): 710 s on 16 vCPUs (AMD EPYC).", "the phases relaxed again in LDA, in our DFT code, with steps from PET-MAD (95 atoms): 1,175 s on 8 vCPUs (Intel Xeon).", "LDA relaxations and responses to fields and strains, for 2 phases, in our DFT code (95 atoms): 1,341 s on 16 vCPUs (Intel Xeon 6975P-C).", "HSE06 single points in our DFT code, with a search for lower electronic states (95 atoms): 526 s on 16 vCPUs (AMD EPYC)."]}